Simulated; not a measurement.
{"formula": "HfPdAg", "space_group": "P4/nmm", "property": "relaxed structure and formation energy", "method": {"name": "r²SCAN", "program": "dft", "known_error": "On alloys and other crystals with few anions or none in our tests, it missed measured formation enthalpies by 0.05 eV per atom and volumes by 1.5% on average. Its competing phases and elements may have used any of our builds. Put on one zero, their energies agreed within 0.13 meV per atom in nine of ten, but about one magnetic run in fifty ended in another state."}, "notes": ["A learned potential took the relaxation's first steps, and DFT finished it. No distortion of lower symmetry was looked for, except any that an order of spins or orbitals brings, so the crystal may be unstable against one.", "The values with spin–orbit coupling rest on a further run, with no atom moved. All the others leave it out.", "The hull is built from a list of measured and predicted phases of these elements, in the same method. Most of those were relaxed by a learned potential and then loosely by DFT, which in a few left the potential's cell as it was.", "In our tests the cohesive energies of 22 transition metals missed by 0.4 eV per atom on average, and a compound carries its elements' errors in proportion.", "The states at the Fermi level are averaged over about 0.1 eV.", "The formation energy is relative to hcp Hf, fcc Pd (ferromagnetic in r²SCAN, unlike the real metal; the moments lower that metal by about 10 meV per Pd atom) and fcc Ag."], "structure": {"origin_choice": 2, "cell": {"a": 3.486, "c": 8.716}, "sites": [["Hf", "2c", 0.25, 0.25, 0.2324], ["Pd", "2c", 0.25, 0.25, 0.9092], ["Ag", "2c", 0.25, 0.25, 0.5806]], "relaxed_in": "r²SCAN", "before_relaxation": {"source": "a calculated one from the Open Quantum Materials Database", "space_group": "P4/nmm", "origin_choice": 2, "cell": {"a": 3.508, "c": 8.735}, "sites": [["Hf", "2c", 0.25, 0.25, 0.2321], ["Pd", "2c", 0.25, 0.25, 0.9098], ["Ag", "2c", 0.25, 0.25, 0.5819]]}}, "values": {"formation_energy_eV_per_atom": -0.488, "energy_above_hull_meV_per_atom": 0, "cohesive_energy_eV_per_atom": 4.93, "band_gap_eV": 0.0, "states_at_fermi_level_per_eV_per_atom": 0.3, "unenhanced_sommerfeld_coefficient_mJ_per_K2_per_mol_of_atoms": 0.71, "density_g_per_cm3": 12.31, "volume_Å3_per_atom": 17.66, "magnetic_order": "none", "formation_energy_with_spin_orbit_eV_per_atom": -0.49, "band_gap_with_spin_orbit_eV": 0.0, "states_at_fermi_level_with_spin_orbit_per_eV_per_atom": 0.3, "dimensions_of_bonding": 3, "is_polar": false, "nearest_neighbours_Å": {"Hf–Pd": 2.76, "Ag–Ag": 2.84}, "neighbours": {"Hf": "5 Pd (4 at 2.76 and 1 at 2.82 Å), 5 Ag (4 at 2.96 and 1 at 3.04 Å) and 4 Hf at 3.49 Å", "Pd": "5 Hf (4 at 2.76 and 1 at 2.82 Å), 1 Ag at 2.86 Å and 4 Pd at 2.93 Å", "Ag": "4 Ag at 2.84 Å, 1 Pd at 2.86 Å and 5 Hf (4 at 2.96 and 1 at 3.04 Å)"}, "lowest_mixture_of_other_formulas": [{"formula": "Hf2Pd3Ag", "space_group": "P4mm", "share_of_atoms": 0.667, "formation_energy_eV_per_atom": -0.67, "structure_is_from": "OQMD"}, {"formula": "HfAg", "space_group": "P4/nmm", "share_of_atoms": 0.222, "formation_energy_eV_per_atom": -0.11, "structure_is_from": "the Materials Project"}, {"formula": "Ag", "share_of_atoms": 0.111}], "energy_above_that_mixture_meV_per_atom": -17}, "notes_on_the_results": {"notes": ["Another structure of this formula, one from OQMD in space group Cmcm, lies 5 meV per atom below the crystal, which counts as a tie, and has nearly the same volume.", "No lower state came from starting with parallel spins."]}, "run_times": {"relaxation_and_ground_state": ["The learned potential PET-MAD, first guess at the structure, which DFT may not use (6 atoms): 11 s on 4 vCPUs (AMD EPYC).", "r²SCAN single point, 5 runs (6 atoms): from 9 s (294 k-points, light settings) to 14 s (294 k-points, spin-polarised, light settings) on 4 vCPUs (AMD EPYC), summing to 57 s.", "r²SCAN relaxation (6 atoms, 384 k-points, 5 steps): 17 s on 4 vCPUs (AMD EPYC).", "r²SCAN relaxation (6 atoms, 784 k-points, 3 steps): 5 s on 16 vCPUs (AMD EPYC).", "r²SCAN single point with band energies (6 atoms, 384 k-points, bands at 205 k-points): 21 s on 4 vCPUs (AMD EPYC).", "r²SCAN single point with density of states (6 atoms, 216 k-points, 1,728-point k-mesh for the density of states): 17 s on 4 vCPUs (AMD EPYC).", "r²SCAN+SOC single point with density of states (6 atoms, 216 k-points, 1,728-point k-mesh for the density of states): 17 s on 16 vCPUs (AMD EPYC).", "Together these used 14 vCPU-minutes."]}}